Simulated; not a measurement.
{"formula": "Nd3FeGaSe7", "space_group": "P6_3", "property": "orbital make-up of the electronic states", "method": {"name": "r²SCAN, with Löwdin's projections of the states", "program": "our DFT code", "known_error": "In our tests on 61 crystals, our DFT code and VASP agreed within 0.05 eV on a centre and 1 point on a share nine times in ten, but another choice of orbitals often changes a share by 10 to 60% of itself, and typically moves a centre by 0.1 eV, or by 0.3 for an early metal's d and 0.7 for a metal's p."}, "notes": ["Our DFT code projects the states on free atoms' orbitals, made orthogonal by Löwdin's method, and our own script averages over energy, so counts and shares are approximate.", "A shell's centre is the mean energy of the middle 80% of its filled states, over all its element's atoms, and its marks are the means around their 10% and 90% points. Its count includes its share of the bonds, so a formally empty shell has one too.", "Energies are from the valence-band top, and states are counted down to −12 eV, or −17 for Nd 5d, Ga 4s, Ga 4p and Se 4p. A shell may have gaps between its marks, so its centre is a mean and needn't be a level. Weight in a distant band can pull a mark far out, and the centre too.", "The shares of the highest filled and the lowest empty state are means over any states that are degenerate with them. Those within 0.3 eV can differ, since a flatter band nearby can outweigh that state.", "The rest of the states lies in shells that aren't named, such as most elements' outer s, or in no orbital, as between the atoms. Most metals' empty p shells aren't projected on, so their neighbours' counts and shares take in part of that weight.", "The d shell of Nd is wide enough to take in part of the neighbours' states, so its weight in the filled states can be too high.", "These states are calculated without spin–orbit coupling, which would split Se 4p.", "The remaining notes are on the crystal's structure and ground state.", "Nd is calculated as trivalent, with its 4f electrons held in the core, so their moment and levels are left out. Its PAW file is pslibrary's, regenerated with an added f projector that was set by agreement with VASP.", "r²SCAN can choose the wrong magnetic order, or give one to a crystal that really has none."], "caution": "The crystal's structure or ground state is in some doubt; see the notes after the results.", "structure": {"cell": {"a": 10.313, "c": 6.507}, "sites": [["Nd", "6c", 0.158, 0.3762, 0], ["Fe", "2a", 0, 0, 0.319], ["Ga", "2b", "1/3", "2/3", 0.4186], ["Se", "2b", "1/3", "2/3", 0.7847], ["Se", "6c", 0.088, 0.5654, 0.2718], ["Se", "6c", 0.1019, 0.2365, 0.5787]], "relaxed_in": "r²SCAN", "starting_structure": "a measured one from the Crystallography Open Database"}, "values": {"filled_shells": {"Nd 5d": {"electrons_per_atom": 1.8, "centre_eV": null, "lower_mark_eV": null, "upper_mark_eV": -1.6}, "Fe 3d": {"electrons_per_atom": 6.4, "centre_eV": -3.2, "lower_mark_eV": -4.8, "upper_mark_eV": -0.4}, "Ga 4s": {"electrons_per_atom": 1.0, "centre_eV": -7.87, "lower_mark_eV": -13.6, "upper_mark_eV": -5.0}, "Ga 4p": {"electrons_per_atom": 1.7, "centre_eV": null, "lower_mark_eV": null, "upper_mark_eV": -2.2}, "Se 4p": {"electrons_per_atom": 4.7, "centre_eV": -2.85, "lower_mark_eV": -4.8, "upper_mark_eV": -1.3}}, "shares_within_0.3_eV_of_the_valence_band_top_percent": {"Fe 3d": 75, "Se 4p": 18, "Nd 5d": 5, "the rest": 2}, "shares_within_0.3_eV_of_the_conduction_band_bottom_percent": {"Fe 3d": 75, "Se 4p": 10, "Nd 5d": 10, "the rest": 4}, "shares_of_the_highest_filled_state_percent": {"Fe 3d": 70, "Se 4p": 25, "Nd 5d": 4, "the rest": 1}, "shares_of_the_lowest_empty_state_percent": {"Fe 3d": 71, "Nd 5d": 15, "Se 4p": 9, "the rest": 4}}, "ground_state": {"method": "r²SCAN", "program": "our DFT code", "energy_above_hull_meV_per_atom": 4, "magnetic_order_without_4f_moments": "antiferromagnetic", "kind_of_order_is_decided_in_this_method": false}, "notes_on_the_results": {"notes": ["Part of Nd 5d lies far down, among the s bands, which pull its lower mark down to −11.2 eV, and can pull its centre too, which comes out at −3.69 eV, so neither is given as a value.", "Part of Ga 4p lies far down, among the s bands, which pull its lower mark down to −12.9 eV, and can pull its centre too, which comes out at −6.29 eV, so neither is given as a value.", "The remaining notes are on the crystal's structure and ground state.", "The magnetic order is undecided, since the states that were compared may fill their orbitals differently.", "A distortion to a lower symmetry strains the crystal by up to 0.5% and shifts atoms by up to 0.04 Å, which is averaged out in the structure that is given.", "Without a U, the gap in r²SCAN of a compound with moments on an open d shell can be several times too narrow."]}, "run_times": {"this_property": ["Our DFT code, r²SCAN single point with density of states (48 atoms, 45 k-points, 216-point k-mesh for the density of states, spin-polarised): 79 min on 16 vCPUs (AMD EPYC)."]}}